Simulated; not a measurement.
{"formula": "FeCo2AlC", "space_group": "P4/mmm", "property": "magnetocrystalline anisotropy and orbital moments", "method": {"name": "r²SCAN with spin–orbit coupling, in the projected form, by second variation, summed by tetrahedra, without the spins' canting", "program": "dft", "known_error": "On 20 ferromagnetic metals in our tests, given their measured structures and orders, it had the measured easy direction for 16 and the anisotropy constant within a factor of two for 10, but another order can reverse its sign. r²SCAN has no unique form for spins that can tilt. On 60 random magnets with small cells, in the DFT code but with smearing, older PAW data and coarser k-meshes, the spin–orbit part in its multicollinear form, which we trust less, differed from the projected form's by a median of 21%, and had the other sign for 6."}, "notes": ["The anisotropy is for 0 K, and includes the dipolar energy. We haven't tested the orbital moments against measurements.", "The remaining notes are on the crystal's structure and ground state.", "r²SCAN puts the magnetic metals Cr, Fe and Co too low in energy beside many of their compounds, so one that has been made can seem unstable, most of all where that element is among its competing phases.", "r²SCAN can give a metal moments that are too large, or that the real one lacks, and can choose the wrong order."], "caution": "The crystal's structure or ground state is in some doubt; see the notes after the results.", "structure": {"cell": {"a": 3.708, "c": 3.765}, "sites": [["Fe", "1a", 0, 0, 0], ["Co", "2e", 0, 0.5, 0.5], ["Al", "1c", 0.5, 0.5, 0], ["C", "1b", 0, 0, 0.5]], "relaxed_in": "r²SCAN", "starting_structure": "a calculated one from the Alexandria database"}, "values": {"anisotropy_constant_MJ_per_m3": 0.33, "anisotropy_energy_meV_per_magnetic_atom": 0.036, "easy_axis": "c", "hard_axis": "[110]", "direction_is_clear_of_the_k_point_error": true, "orbital_moments_μB": {"spins along c": {"Fe": 0.051, "Co": 0.017}, "spins along [1 −1 0]": {"Fe": 0.026, "Co": 0.02}}}, "ground_state": {"method": "r²SCAN", "program": "dft", "energy_above_hull_meV_per_atom": 256, "magnetic_order": "antiferromagnetic"}, "notes_on_the_results": {"notes": ["In the calculated order, spins are opposed in half of the Co–Co pairs at 2.62 Å and in half of the Co–Fe pairs at 2.64 Å. The real crystal's pattern can be another.", "Spin–orbit coupling is added to the collinear state by second variation. In r²SCAN the spin moments within atomic spheres are Fe ±1.78, Co ±0.58 μB. The magnetic atoms are taken to be those of Fe and Co.", "The easiest direction is c. Spins along [1 −1 0] cost 0.0355 meV per magnetic atom more, and along [110], the hardest, 0.0379. The barrier between the first two is K = 0.330 MJ/m³, to within about 0.014 from the k-points and how they are summed. The order has less symmetry than the crystal, and these directions are for one of its domains.", "In meV per magnetic atom, the energy along [1 −1 0] less that along c is made of +0.0313 from spin–orbit coupling in second variation with smearing, +0.0002 from removing the smearing and +0.0040 from the dipolar fields between the atoms (without a sample's shape). Half the change in each element's spin–orbit energy is Fe +0.0114, Co +0.0192, Al +0.0004, C +0.0001. That splits what two elements cause together equally between them, and would add up to the first part if second order were exact.", "Orbital moments are means over a site's atoms, projected on orthogonalised (Löwdin) atomic orbitals, in second variation, and positive where parallel to the atom's spin.", "The dipolar part is summed over the spin density of the run without spin–orbit coupling. It leaves out each atom's field on itself, taking an atom to be all the points that lie nearest to it. With touching spheres as the atoms, it would be +0.0023 meV per magnetic atom, in place of +0.0040.", "In its projected form, r²SCAN sees the spin density only along the direction that is being tested, so a tilt of the spins away from that direction has no exchange field. Symmetry lets the spins cant when they lie along some of these directions. The projected form leaves out the energy of that canting, which can exceed the whole anisotropy, and reverse its sign.", "The finest k-mesh has 3,456 points. The directions' energies are summed on it by tetrahedra, which have no smearing but converge more slowly with the k-mesh. The density, the spin and orbital moments and the elements' shares have a Gaussian smearing of 0.1 eV. The PAW data and the cutoff, of 561 eV, are the defaults of the DFT code.", "The remaining notes are on the crystal's structure and ground state.", "In its magnetic order, a distortion strains the crystal by up to 0.7% and shifts atoms by up to 0.02 Å, which is averaged out in the structure that is given."]}, "run_times": {"this_property": ["r²SCAN single point (10 atoms, 432 k-points, spin-polarised): 25 s on 4 vCPUs (Intel Xeon).", "NumPy and SciPy, dipolar sum over the spin density: 4 s on 4 vCPUs (Intel Xeon).", "r²SCAN single point with force-theorem magnetic anisotropy, continued from the converged state (10 atoms, 432 k-points, 3,456-point k-mesh for the non-self-consistent bands, spin-polarised): 7.0 min on 4 vCPUs (Intel Xeon).", "Together these used 30 vCPU-minutes."]}}